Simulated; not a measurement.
{"formula": "P11H3", "space_group": "Cm", "property": "Bader charges", "method": {"name": "r²SCAN+rVV10, with Bader's analysis of the density", "program": "our DFT code", "known_error": "In our tests on over 100 crystals, our DFT code's and VASP's mean charges of an element differed by 0.01 e in the median, and by about 0.3 e at most, in perchlorates, where our DFT code's match a calculation with all the electrons."}, "notes": ["Sites are numbered by element in the order of the structure's list, and are given only where an element's atoms differ by 0.05 e or more.", "A Bader charge is not an oxidation state: in a salt it's usually smaller, and in an alloy it also counts how the atoms share the space.", "Our own script averages the atoms' charges, and gives any maximum of the density on a bond between two like atoms of a non-metal or metalloid to those atoms.", "The remaining notes are on the crystal's structure and ground state.", "The gap in r²SCAN+rVV10 is typically 20 to 30% too narrow, by our tests."], "values": {"mean_charges_e": {"P": 0.13, "H": -0.46}, "charges_of_unlike_sites_e": {"P1": 0.48, "P2": 0.52, "P3": 0.53, "P4": -0.01, "P5": -0.01, "P6": -0.02, "P7": -0.02}, "mean_basin_volumes_Å3": {"P": 22.0, "H": 8.6}}, "structure": {"cell": {"a": 12.483, "b": 7.332, "c": 6.699, "beta": 119.3}, "sites": [["P", "2a", 0, 0, 0], ["P", "2a", 0.3087, 0, 0.9541], ["P", "2a", 0.6157, 0, 0.5569], ["P", "4b", 0.0386, 0.2564, 0.6341], ["P", "4b", 0.0916, 0.2604, 0.006], ["P", "4b", 0.2914, 0.238, 0.1355], ["P", "4b", 0.3463, 0.1556, 0.4888], ["H", "2a", 0.0368, 0, 0.2375], ["H", "2a", 0.4393, 0, 0.0796], ["H", "2a", 0.7366, 0, 0.7492]], "relaxed_in": "r²SCAN+rVV10", "starting_structure": "a calculated one from the Open Quantum Materials Database"}, "ground_state": {"method": "r²SCAN+rVV10", "program": "our DFT code", "energy_above_hull_meV_per_atom": 35, "magnetic_order": "none"}, "run_times": {"this_property": ["Our DFT code, r²SCAN+rVV10 single point with Bader charges (14 atoms, 150 k-points): 14 s on 16 vCPUs (Intel Xeon)."]}}